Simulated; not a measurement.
{"series": "Crystals of M2(C12H27O4Si)2(Me)4 (C12H27O4Si is CC(C)(C)O[Si]([O-])(OC(C)(C)C)OC(C)(C)C; Me is [CH3-])", "what_changes": "the metal M, or the crystal's form", "about": "These values are gathered from the members' own records, and the series may have further members that aren't given here. A pair of members is compared in the methods that have both. The methods disagree on it if two put it in opposite orders, each by more than any stated margin, and it's otherwise too close to tell if one is within that margin. Signs are counted likewise. A percentage is null where the mean size is within the margin. Agreement between methods doesn't show that they're right.", "quantities": [{"quantity": "the static energy of sublimation, in kJ/mol", "methods_and_checks": ["Plane-wave PAW DFT in VASP 6.6.1, at 520 eV, without spin–orbit coupling. rev-vdW-DF2 relaxed the crystal, with its cell and in its starting symmetry unless a mode at Γ proved clearly unstable, and the free molecule. r²SCAN-D4, r²SCAN+rVV10 and, in all but the dearest crystals, PBE0-D4 are single points on those structures. The compound is taken to stay this crystal and to evaporate whole: melting, other crystal forms, the loss of a ligand and decomposition weren't calculated, so a value doesn't show that it can be sublimed. In a check against measurements, rev-vdW-DF2 met our marks for enthalpies and temperatures, but missed our mark for changes between like compounds. They're mostly halides, carbonyls, cyclopentadienyls and β-diketonates, with no amide or alkoxide. Some vibrations, single points and gases' shapes were redone after its first scores. On 69 measured crystals the enthalpy's mean error was 13% in rev-vdW-DF2, 13% in r²SCAN-D4, 19% in r²SCAN+rVV10 and 11% in PBE0-D4, with biases of +8%, +3%, +17% and +3%. Part of that is the measurements', as two of one compound differ by 13% on average, in the 39 that have several. In rev-vdW-DF2 the change between 92 like pairs was off by 14 kJ/mol (81% of its mean size), with the right sign in 40 of the 53 changes of 10 kJ/mol or more. On 29, the kelvins at which a measured pressure is reached were off by 8%, 12%, 8% and 12%, in that order of methods, and the pressures by a mean 1.0, 1.6, 1.0 and 1.7 powers of ten. For the 16 metal-organics, hypothetical packings included, log10 of the calculated pressure over the measured one averaged +1.2, +1.9, +0.1 and +2.4, and 9 M(acac)3's entropies of sublimation were 12 to 20% too high, which r²SCAN+rVV10's high enthalpies offset. Hypothetical packings were off by 24% in 25 enthalpies and 15% in 6 temperatures, in rev-vdW-DF2. The worst temperature, ZrBr4's, was off by -44%."], "members": [{"member": "Al2(C12H27O4Si)2(Me)4 in Pnn2, COD 4079030", "rev-vdW-DF2": 163.8, "r²SCAN-D4": 135.6, "r²SCAN+rVV10": 161.0, "PBE0-D4": 131.9}, {"member": "Ga2(C12H27O4Si)2(Me)4 in Pnn2, hypothetical, packed as its analogue in COD 4079030", "rev-vdW-DF2": 160.1, "r²SCAN-D4": 135.3, "r²SCAN+rVV10": 158.6, "PBE0-D4": 134.1}, {"member": "In2(C12H27O4Si)2(Me)4 in Pnn2, hypothetical, packed as its analogue in COD 4079030", "note": "In is larger than Al, and has few and small ligands here, so the real compound may well form bridges, and be far less volatile.", "rev-vdW-DF2": 163.0, "r²SCAN-D4": 137.3, "r²SCAN+rVV10": 163.4, "PBE0-D4": 135.0}], "agreement": {"margin": 2.0, "all methods": {"on_each_member's_sign": {"agree": 3, "disagree": 0}, "on_each_pair's_order": {"agree": 0, "disagree": 1, "too_close_to_tell": 2}}, "r²SCAN-D4 against rev-vdW-DF2": {"on_each_member's_sign": {"agree": 3, "disagree": 0}, "on_each_pair's_order": {"agree": 0, "disagree": 0, "too_close_to_tell": 3}, "mean_difference": -26.2, "mean_absolute_difference_as_percent_of_the_mean_size": 16.2, "mean_absolute_difference_in_changes_between_members_as_percent_of_their_mean_size": 91.9}, "r²SCAN+rVV10 against rev-vdW-DF2": {"on_each_member's_sign": {"agree": 3, "disagree": 0}, "on_each_pair's_order": {"agree": 2, "disagree": 0, "too_close_to_tell": 1}, "mean_difference": -1.3, "mean_absolute_difference_as_percent_of_the_mean_size": 1.0, "mean_absolute_difference_in_changes_between_members_as_percent_of_their_mean_size": 86.5}, "PBE0-D4 against rev-vdW-DF2": {"on_each_member's_sign": {"agree": 3, "disagree": 0}, "on_each_pair's_order": {"agree": 0, "disagree": 1, "too_close_to_tell": 2}, "mean_difference": -28.6, "mean_absolute_difference_as_percent_of_the_mean_size": 17.6, "mean_absolute_difference_in_changes_between_members_as_percent_of_their_mean_size": 159.5}}}]}